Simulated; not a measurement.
{"formula": "Ti3Sn7O20", "space_group": "Cmmm", "property": "point defect", "of": {"defect": "Al on Ti's site", "site": ["Ti", "2a", 0, 0, 0]}, "method": {"name": "r²SCAN supercell at one k-point, searched from several starting structures in PBEsol, relaxed in VASP, given its energies by single points in our DFT code, corrected for its size, and set against HSE06's band edges", "program": "VASP 6.6.1 for the supercells' structures, with our DFT code for their energies, our DFT code for the band edges and the permittivity, and pydefect 0.10.1 for the correction", "known_error": "Twenty-four acceptors' levels were 0.26 eV from measured ones on average, and mostly too deep, and localised holes were up to 0.8 eV too deep; formation energies were 0.5 eV off for Schottky and Frenkel pairs, nearly all in halides, and a like calculation of neutral oxygen vacancies was 0.8 eV off. All those tests but the oxygen vacancies' had VASP's energies for the supercells, and not our DFT code's. The cells weren't relaxed again in our DFT code, which would usually change the energies only slightly. A capture's relaxation and emission peak are more sensitive to that."}, "notes": ["Charges from +1 to −1 were calculated, in a supercell of 120 atoms whose images lie 9.4 Å apart. There, at one mean-value k-point, away from Γ, VASP relaxed nine defect structures with PBEsol, and then, with r²SCAN, the best at each charge that the defect held. A relaxation stops, often at its first step in the second functional, once it is predicted to gain under 4 meV more in the first or 8 meV in the second, and that gain is counted. One that runs out of steps may have up to 50 meV left. The size correction (after Kumagai and Oba) uses a static permittivity of 20 to 23 by axis. Of two sites it is on the one that is lowest at a charge of −1, by 0.10 eV in PBEsol. Its other charges were started only there, and on another site its levels may differ.", "Only the nearest neighbours are listed, so longer bonds may be left out. In such a compound of Ti, HSE06's gap may be too wide as well as too narrow, and the levels' depths err with it. The edges' error also passes into the formation energies of charged states, and of those with a shallow or localised carrier.", "The remaining notes are on the crystal's structure and ground state.", "The gap in r²SCAN is typically 20 to 30% too narrow, by our tests."], "caution": "Some of these results are doubtful; see the notes after them.", "structure": {"cell": {"a": 6.657, "b": 6.662, "c": 15.678}, "sites": [["Ti", "2a", 0, 0, 0], ["Ti", "4l", 0, 0.5, 0.2995], ["Sn", "2c", 0.5, 0, 0.5], ["Sn", "4k", 0, 0, 0.1993], ["Sn", "4k", 0, 0, 0.3975], ["Sn", "4l", 0, 0.5, 0.0995], ["O", "4h", 0.1942, 0, 0.5], ["O", "4i", 0, 0.2972, 0], ["O", "8n", 0, 0.3088, 0.2032], ["O", "8n", 0, 0.3092, 0.3955], ["O", "8o", 0.1912, 0, 0.0959], ["O", "8o", 0.2029, 0, 0.2987]], "relaxed_in": "r²SCAN", "starting_structure": "a calculated one from the Materials Project"}, "values": {"host_band_gap_eV": 3.7, "stable_charges": [0, -1], "further_charges_may_be_stable": true, "transition_levels": [{"charges": "0/-1", "above_valence_band_eV": 0.83, "below_conduction_band_eV": 2.87, "kind": "hole localised at the defect"}], "formation_energy_with_fermi_level_at_valence_band_top_eV": {"0": 1.61, "-1": 2.44}, "formation_energy_with_fermi_level_in_mid_gap_eV": 0.59, "growth_for_these_energies": {"favours_the_defect": "most", "chemical_potentials_from_elements_at_0_K_eV": {"Al": -6.62, "Ti": -7.78}, "in_equilibrium_with": ["the phases into which the crystal would decompose, in its place", "O₂ gas at 1000 K and 1 bar", "solid TiO₂ from the Materials Project", "solid Al₂O₃ from the Materials Project"]}, "unpaired_electrons": {"0": 1, "-1": 0}, "capture_of_a_carrier": {"charge_before": 0, "captures": "electron", "zero_phonon_line_eV": 2.87, "relaxation_energy_eV": 1.05, "mean_phonon_energy_meV": 62, "huang_rhys_factor": 16.9, "classical_barrier_to_nonradiative_capture_eV": 0.79, "emission_peak_if_radiative_eV": 1.82, "emission_width_at_300_K_eV": 0.66}}, "ground_state": {"method": "r²SCAN", "program": "our DFT code", "energy_above_hull_meV_per_atom": 30, "magnetic_order": "none"}, "notes_on_the_results": {"notes": ["Aligned by the mean electrostatic potential, HSE06's valence-band top lies 0.82 eV below r²SCAN's, and its conduction-band bottom 0.52 eV above r²SCAN's, whose gap is 2.37 eV with the supercell's settings. These values leave out spin–orbit coupling, which hardly changes the ground state's gap. Unless it is said below, a deep level stays put while those edges move, so its depth changes by that edge's shift.", "The formation energies and levels are from single points in our DFT code with r²SCAN, at the same k-point, on the structures that VASP relaxed: the perfect cell's and the defect's at charges of +1, 0 and −1, and also as the trapped hole distorts it. The elements' energies are our DFT code's too, as the chemical potentials are. The structures, the spins, the orbitals that decide which states count and the relaxation that follows a capture are VASP's. So are r²SCAN's own gap and band edges above, and the energy by which the perfect crystal traps a carrier, which therefore compares only roughly with the energies here.", "At the level (0/−1) the hole is localised on a single O (one with 1 Al and 2 Sn neighbours). Its energy is taken from the orbital that it empties, in the distorted cell with that orbital filled, since r²SCAN would spread it out, and moves with the valence-band top from r²SCAN to HSE06. It isn't known whether the defect can turn positive, since no starting structure put a second hole into the first one's distortion.", "At a charge of −1, it has 6 O at 1.94 Å, where Ti had 6 O at 1.97 Å. At a charge of 0 the defect has the localised hole. 79% of its orbital is on one O. The O's bond to Al, of 1.95 Å, lengthens by 0.08 Å, and its 2 bonds to Sn, of 2.04 Å, lengthen by 0.14 Å.", "These energies put the crystal 30 meV per atom above its competing phases of other formulas, which is within the functional's error, so it is taken as level with them, which narrows the chemical potentials' range or fixes them.", "At a charge of 0 the defect can capture an electron from the conduction-band bottom, which frees 2.87 eV. The atoms then move, by 2.2 amu^½ Å in mass-weighted distance, and give 1.05 eV to phonons, so the emission peaks at 1.82 eV. Of that relaxation, 0.27 eV is the correction for the cell's size, mostly for the ions' polarisation beyond it. The motion and its forces are only those within the cell. By the forces that set off that motion, the phonons' mean energy is 62 meV, and so the Huang–Rhys factor is 17. That makes the band 0.60 eV wide at half its height in the cold, and 0.66 eV at 300 K. The two states' parabolas cross 0.79 eV up, which is the classical barrier to capture without light. Any error in HSE06's gap passes into these energies. Stiff modes rule the phonons' mean energy, so the Huang–Rhys factor is a lower bound. The electron is taken from its band's edge, though by this method it first traps itself in this crystal, by 0.29 eV, which would lower the zero-phonon line by as much. In our tests in GaN, this method's emission peaks were 0.15 to 0.9 eV too low.", "By this method a hole also traps itself in the perfect crystal, by 0.29 eV, so no more than the rest of its depth binds it to the defect.", "O₂ is taken as no richer than at 1000 K and 1 bar, and all else is at 0 K. With the Fermi level less than 1.27 eV below the conduction-band bottom its energy is below zero, so it would form until it had pushed the Fermi level back."]}, "run_times": {"this_property": ["Our DFT code, r²SCAN single point, 6 runs: from 15 s (30 atoms, 32 k-points) to 4.5 min (120 atoms, 1 k-point, spin-polarised) on 4 vCPUs (Intel Xeon), summing to 12 min.", "Our DFT code, HSE06 single point with band energies (30 atoms, 36 k-points, bands at 2 k-points): 78 s on 16 vCPUs (AMD EPYC 9R45).", "Our DFT code, r²SCAN single point with band energies, 2 runs (30 atoms, 50 k-points): 11 s (bands at 4 k-points) and 1.9 min (bands at 14 k-points) on 4 vCPUs.", "Our DFT code, r²SCAN DFPT Γ-point phonons, permittivity and Born charges with their ground state (30 atoms, 50 k-points, further k-points of its own for the field's response): 5.3 min on 4 vCPUs (AMD EPYC 9R45).", "pydefect, finite-size charge corrections, 17 runs: 2 to 5 s each on 4 vCPUs (AMD EPYC), summing to 53 s.", "Its runs, timed or not, include those on the perfect crystal, and any on an element, but not those behind its hull of competing phases."]}}